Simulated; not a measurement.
{"step": "Ni(CH3C(O)CHC(CH2)O)* → Ni* + CH3C(O)CHC(CH2)O*", "face": "Ni(111)", "about": "Part of a network of reactions for the thermal atomic layer deposition of Ni on itself. The slab was cut from the crystal at rev-vdW-DF2's lattice (a = 3.497 Å), and is 6.1 Å thick, with its lowest 50% of atoms held. It's a magnet in rev-vdW-DF2, with up to 0.7 μB on an atom, and the learned potentials that proposed its structures take no spin. In rev-vdW-DF2's tests of this slab with Cl, CO and an adatom, a finer k-mesh than the energies' moved an energy of adsorption by up to 0.01 eV (0.8%), a wider cell (where the site was the same) by 0.007 eV (0.4%), and more held layers by 0.01 eV (0.6%), where the percentages are of those energies' mean size. r²SCAN+rVV10 makes the clean slab a stronger magnet than rev-vdW-DF2 does (0.81 μB an atom against 0.65), and can stand apart on it: counted from CH₄ and H₂, it puts a C atom 0.48 eV higher, against at most 0.13 on the pure metals without spin.", "method": "Plane-wave PAW DFT in our DFT code. rev-vdW-DF2 made the structures and vibrations, from starts that learned potentials proposed, and r²SCAN+rVV10, optB88-vdW and RPBE are single points on those structures. optB88-vdW is close kin to rev-vdW-DF2, so their agreement shows little, and RPBE has no dispersion, so it binds large fragments too weakly. A star marks what is adsorbed. Each fragment is alone in its cell on a clean face, where a film that grows is crowded and rough. Energies are electronic, with no zero-point energy unless they say so. The slab is Ni64, with its lowest 32 atoms held, in a cell of 0.85 nm² by 22.5 Å, with a dipole correction. Its k-mesh is 2×2 shifted for structures and 3×3 shifted for energies, which are extrapolated from a Gaussian smearing of 0.2 eV. Each energy had a search for lower electronic states. rev-vdW-DF2's also tested for a magnet, and the other methods have spin only where it found one. Wavenumbers are with the slab held still, so by the reduced mass the stretch of a bond to one of its atoms is too low, by up to about half where that atom is much the lighter. Reactants and products are each at their lowest found, and apart, from runs that aren't among those timed here. Atoms count as bonded within 1.22 times the sum of their covalent radii plus 0.1 Å, and hollows of different stacking aren't told apart.", "search": "The learned potential PET-MAD began 32 scans, and refined the lowest, which it also tried at 24 other places. Another learned potential climbed from 32 copies of the lowest tops. DFT tried 3 of the lowest paths, and a lower one may exist. Moves between sites and conformers are taken to be faster than the step. One calculator jumped between all these structures, which is the likely cause of any warning on its trajectory's energy.", "known_errors": ["Against 15 barriers of small molecules on Ru, Rh, Ir and NiAl, derived from measurements (three are those of functionals that match molecular beams, one of them RPBE), the mean absolute error was 0.41 eV (46% of the mean size) in rev-vdW-DF2, 0.50 (55%) in r²SCAN+rVV10, 0.35 (39%) in optB88-vdW and 0.16 (18%) in RPBE. On average rev-vdW-DF2 put the 7 from the gas 0.56 eV (77%) too low, the 5 splittings on the surface 0.29 eV (31%) too low and the 3 recombinations 0.28 eV (22%) too high. In rev-vdW-DF2, 29 differences between them of over 0.2 eV (0.87 on average) were 58% off, and 86% had the right sign. So rev-vdW-DF2 missed our pass mark (0.2 eV and 25%, with differences under 50% off and 85% right in sign). RPBE met it. Trends between faces are barely tested. No measured case had a halogen, a precursor or a large ligand, or was on Mo or a silicide.", "In all 26 whole reactions that were checked against tabulated enthalpies (of metal halides, carbonyls and RuO₄), all four methods put the way from the gaseous precursor to the film too far uphill, by a mean 1.6 to 1.9 eV a molecule (47% to 57% of the mean size). Their spread doesn't show this error, and how it's shared among the steps is unknown.", "A random 162 steps were searched again on PET-MAD alone, about three times as hard and from another seed. In rev-vdW-DF2 its top was over 0.1 eV lower (about 14% of a typical barrier) in 24, and that much higher in 11. Only 10 of the lower ones were converged saddles that lead to the products, and those were at most 0.5 eV lower.", "As a test of the program alone, VASP made r²SCAN+rVV10 single points on the same structures for 1099 steps of smaller fragments without spin. Its barriers differed from our DFT code's by a mean 0.004 eV (0.6% of their mean size), and by at most 0.03."], "outcome": "The top is a saddle that was converged on DFT's forces, with a negative curvature along its mode. DFT relaxations from its two sides gave the structures before and after it. Those could stop at 0.05 eV/Å, so either may be a shelf and no true minimum.", "top_above_the_reactants_eV": {"rev-vdW-DF2": 0.85, "r²SCAN+rVV10": 0.94, "optB88-vdW": 0.84, "RPBE": 0.92, "range": "0.10 eV, 11% of their mean size (0.10 eV without RPBE)"}, "reaction_energy_eV": {"rev-vdW-DF2": 0.57, "r²SCAN+rVV10": 0.6, "optB88-vdW": 0.65, "RPBE": 0.79, "range": "0.22 eV, 34% of their mean size (0.08 eV without RPBE)", "signs": "agree"}, "rates": {"about": "By transition-state theory, at kT/h over the highest in free energy of the top and the two sides, with no tunnelling, diffusion or count of equivalent paths. Where two fragments meet, a constant is per site, and is to be multiplied by both coverages. The adsorbate's atoms vibrate harmonically on a rigid slab, with imaginary modes and those under 50 cm⁻¹ raised to that, which understates the entropy of what is loosely bound.", "°C": [200, 300, 400], "forward": {"rev-vdW-DF2_zero_point_change_to_the_top_eV": -0.03, "rev-vdW-DF2_prefactor_over_the_top_at_300_°C_per_s": "7.3e+12", "log10_rate_constant_per_s": {"rev-vdW-DF2": [4.1, 5.7, 6.8], "r²SCAN+rVV10": [3.2, 4.9, 6.1], "optB88-vdW": [4.2, 5.8, 6.8], "RPBE": [3.3, 5.0, 6.2], "range": [1.0, 0.9, 0.7], "range_without_RPBE": [1.0, 0.9, 0.7]}}, "backward": {"rev-vdW-DF2_zero_point_change_to_the_top_eV": -0.01, "rev-vdW-DF2_prefactor_over_the_top_at_300_°C_per_s": "1.7e+13", "log10_rate_constant_per_s": {"rev-vdW-DF2": [10.3, 10.9, 11.2], "r²SCAN+rVV10": [9.7, 10.3, 10.8], "optB88-vdW": [11.2, 11.6, 11.8], "RPBE": [11.8, 12.1, 12.3], "range": [2.1, 1.8, 1.5], "range_without_RPBE": [1.5, 1.3, 1.0]}}}, "in_rev-vdW-DF2": {"apart": {"Ni(CH3C(O)CHC(CH2)O)*": "Ni to 3 Ni; C to 1 Ni (×2); O to 1 Ni", "Ni*": "Ni to 3 Ni", "CH3C(O)CHC(CH2)O*": "C to 1 Ni (×3); O to 2 Ni; O to 1 Ni"}, "along_the_path": {"before": {"eV_against_the_top_on_the_structures_mesh": -0.48, "parting_Ni1–O6_Å": 1.84, "bonded": "Ni to 3 Ni; C to 1 Ni (×2); O to 1 Ni"}, "top": {"eV_against_the_top_on_the_structures_mesh": 0.0, "parting_Ni1–O6_Å": 2.52, "bonded": "Ni to 3 Ni; C to 1 Ni (×2); O to 1 Ni (×2)"}, "after": {"eV_against_the_top_on_the_structures_mesh": -0.02, "parting_Ni1–O6_Å": 3.02, "bonded": "Ni to 3 Ni; C to 1 Ni (×2); O to 1 Ni (×2)"}}, "at_the_top": {"bonds_to_the_slab_Å": {"Ni1–Ni(s)": [2.26, 2.26, 2.4], "C2–Ni(s)": [1.99], "O6–Ni(s)": [1.97], "C7–Ni(s)": [2.05], "O14–Ni(s)": [1.96]}, "own_bonds_Å": {"C2–C5": 1.45, "C5–O6": 1.31, "C5–C7": 1.47, "C7–C9": 1.45, "C9–C10": 1.5, "C9–O14": 1.27}, "bader_charge_e": -0.69, "bader_charges_e": {"Ni1": 0.19, "C2": -0.15, "C5": 0.67, "O6": -1.12, "C7": -0.15, "C9": 0.79, "C10": 0.01, "O14": -1.1}, "work_function_eV": {"clean": 5.33, "with_it": 4.23}, "d_band_centre_of_the_bonded_atoms_when_clean_eV": -1.46, "moment_of_the_cell_μB": {"clean": 41.45, "with_it": 41.79}, "largest_move_of_a_slab_atom_Å": 0.13, "wavenumbers_cm-1": "30i 62 65 78 86 104 126 200 220 242 259 279 360 379 395 483 525 606 629 687 816 882 902 914 972 987 993 1146 1196 1291 1334 1371 1399 1407 1420 1452 2932 2984 3000 3032 3039 3062", "structure_Å": "Ni1 0.00 0.00 1.75; C2 -1.26 4.55 2.12; H3 -2.12 3.96 2.47; H4 -1.22 5.56 2.53; C5 -0.01 3.81 2.07; O6 -0.03 2.50 2.05; C7 1.25 4.56 2.17; H8 1.14 5.56 2.60; C9 2.51 3.91 2.47; C10 3.46 4.57 3.43; H11 4.49 4.25 3.23; H12 3.19 4.27 4.46; H13 3.39 5.67 3.37; O14 2.84 2.77 2.01; Ni(s) 0.00 -1.73 0.09; Ni(s) -1.31 0.37 -0.05; Ni(s) 1.30 0.35 -0.06; Ni(s) -1.27 4.68 0.13; Ni(s) -0.02 2.44 0.08; Ni(s) 1.25 4.71 0.12; Ni(s) 2.52 2.49 0.10"}}, "run_times": ["a search for a fragment's poses with the learned potential PET-MAD (78 atoms): 722 s on 16 vCPUs (AMD EPYC).", "a search for a step's saddles with the learned potential PET-MAD (78 atoms): 927 s on 16 vCPUs (AMD EPYC).", "rev-vdW-DF2 search for a saddle and its ends in our DFT code, with the learned potential PET-MAD choosing the steps, 2 runs (78 atoms): 430 to 2,240 s each on 16 vCPUs (Intel Xeon).", "rev-vdW-DF2 relaxation of a slab in our DFT code (64 atoms): 78 s on 16 vCPUs (AMD EPYC).", "rev-vdW-DF2 single point on a slab in our DFT code, with a search for lower electronic states, 3 runs (64 to 78 atoms): 145 to 168 s each on 16 vCPUs (AMD EPYC, Intel Xeon).", "r²SCAN+rVV10 single point on a slab in our DFT code, with a search for lower electronic states, 2 runs (64 to 78 atoms): 550 to 1,477 s each on 16 vCPUs (Intel Xeon).", "optB88-vdW single point on a slab in our DFT code, with a search for lower electronic states, 2 runs (64 to 78 atoms): 158 to 171 s each on 16 vCPUs (AMD EPYC).", "RPBE single point on a slab in our DFT code, with a search for lower electronic states, 2 runs (64 to 78 atoms): 316 to 318 s each on 16 vCPUs (Intel Xeon).", "searches for saddles and their ends with a learned potential, and not DFT (78 atoms): 22 s on one shared H100.", "rev-vdW-DF2 force constants of an adsorbate by finite differences in our DFT code, 3 runs (78 atoms): 451 to 1,648 s each on 16 vCPUs (AMD EPYC, Intel Xeon)."]}